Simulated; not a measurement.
{"formula": "MnGe2F6", "space_group": "P2_1/c", "property": "orbital make-up of the electronic states", "method": {"name": "r²SCAN+U (U = 1.7 eV on Mn), with Löwdin's projections of the states", "program": "our DFT code", "known_error": "In our tests on eleven compounds of Cr to Ni, VASP's U, which acts on other orbitals than our DFT code's, gave the d states 1 to 9 points more of the valence edge, in one made the lowest empty state another band's, and moved the d states' centre up by up to 0.4 eV and the anion's p down by up to 0.6 in the five where those were compared, while another choice of orbitals often changes a share by 10 to 60% of itself."}, "notes": ["Our DFT code projects the states on free atoms' orbitals, made orthogonal by Löwdin's method, and our own script averages over energy, so counts and shares are approximate.", "A shell's centre is the mean energy of the middle 80% of its filled states, over all its element's atoms, and its marks are the means around their 10% and 90% points. Its count includes its share of the bonds, so a formally empty shell has one too.", "What a shell has below the lowest energy that is counted, as in the 2s bands of N, O and F, is left out, so its count can be short.", "Energies are from the valence-band top, and states are counted down to −12 eV, or −17 for Ge 4s. A shell may have gaps between its marks, so its centre is a mean and needn't be a level. Weight in a distant band can pull a mark far out, and the centre too.", "The U lowers the filled states of the shell that it acts on and raises the empty ones, so these figures depend on its size.", "The shares of the highest filled and the lowest empty state are means over any states that are degenerate with them. Those within 0.3 eV can differ, since a flatter band nearby can outweigh that state.", "The rest of the states lies in shells that aren't named, such as most elements' outer s, or in no orbital, as between the atoms. Most metals' empty p shells aren't projected on, so their neighbours' counts and shares take in part of that weight.", "The remaining notes are on the crystal's structure and ground state.", "In our tests on five chlorides and bromides, the gap in r²SCAN with a U was up to 1.5 eV too narrow. We have tested no fluoride, whose gap may be several eV too narrow.", "r²SCAN+U can choose the wrong magnetic order, or give one to a crystal that really has none."], "caution": "The crystal's structure or ground state is in some doubt; see the notes after the results.", "values": {"filled_shells": {"Mn 3d": {"electrons_per_atom": 5.1, "centre_eV": -1.78, "lower_mark_eV": -5.0, "upper_mark_eV": -0.3}, "Ge 4s": {"electrons_per_atom": 1.6, "centre_eV": -4.04, "lower_mark_eV": -8.4, "upper_mark_eV": -0.4}, "Ge 4p": {"electrons_per_atom": 1.0, "centre_eV": -3.56, "lower_mark_eV": -5.9, "upper_mark_eV": -0.4}, "F 2p": {"electrons_per_atom": 5.6, "centre_eV": -4.48, "lower_mark_eV": -6.6, "upper_mark_eV": -2.9}}, "shares_within_0.3_eV_of_the_valence_band_top_percent": {"Mn 3d": 39, "F 2p": 27, "Ge 4s": 20, "Ge 4p": 12, "the rest": 2}, "shares_within_0.3_eV_of_the_conduction_band_bottom_percent": {"Ge 4p": 70, "F 2p": 9, "Ge 4s": 2, "Mn 3d": 1, "the rest": 18}, "shares_of_the_highest_filled_state_percent": {"Mn 3d": 33, "F 2p": 26, "Ge 4s": 23, "Ge 4p": 16, "the rest": 2}, "shares_of_the_lowest_empty_state_percent": {"Ge 4p": 70, "F 2p": 9, "Ge 4s": 1, "Mn 3d": 1, "the rest": 20}}, "structure": {"cell": {"a": 5.07, "b": 5.927, "c": 10.871, "beta": 114.17}, "sites": [["Mn", "2a", 0, 0, 0], ["Ge", "4e", 0.3469, 0.1218, 0.3456], ["F", "4e", 0.2415, 0.2132, 0.1667], ["F", "4e", 0.2378, 0.096, 0.887], ["F", "4e", 0.2825, 0.7626, 0.6087]], "relaxed_in": "r²SCAN+U (U = 1.7 eV on Mn)", "starting_structure": "a guess, made by putting other elements into another crystal's structure, and relaxing or resizing it with learned potentials"}, "ground_state": {"method": "r²SCAN+U", "program": "our DFT code", "energy_above_hull_meV_per_atom": 44, "magnetic_order": "antiferromagnetic"}, "notes_on_the_results": {"notes": ["The remaining notes are on the crystal's structure and ground state.", "The crystal's relaxation moved far from the starting structure."]}, "run_times": {"this_property": ["Our DFT code, r²SCAN+U single point with density of states (18 atoms, 75 k-points, 660-point k-mesh for the density of states, spin-polarised): 2.3 min on 16 vCPUs (AMD EPYC)."]}}